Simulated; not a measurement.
{"formula": "Ni2ZnSi", "space_group": "P4/mmm", "property": "optical response and colour of a metal", "method": {"name": "r²SCAN", "program": "dft", "known_error": "In our tests on 21 metals, its reflectance near 633 nm missed the measured one by 4 percentage points in the median, but by 19 to 28 in copper, TiN and AuAl₂, and in an earlier test by 38 in VN."}, "notes": ["The spectrum is that of independent particles, without local fields or spin–orbit coupling. The free electrons' damping isn't calculated, but taken as 0.1 eV. The transitions between bands are smeared by 0.1 eV, and their lifetimes, which would smooth peaks and dips, are left out.", "A reflectance is a flat surface's at normal incidence, and the colour is that of its mirror reflection in daylight. They and ε are means over polarisations. The film is free-standing and has that mean ε, and the sunlight is AM1.5G. The sphere is far smaller than the wavelength, and a value for a range is a mean over photon energy.", "The lowest plasmon is taken as the first energy at which ε₁ rises through zero with an ε₂ under 2, or under 5 if that zero is sharp. The strongest peak of energy loss can lie far higher. Over 8 eV ε₁ often grazes zero, so the plasmon can be many eV wide, and another zero could have counted. Its energy hasn't been tested against measurement."], "values": {"unscreened_plasma_energy_of_free_electrons_eV": 6.41, "least_unscreened_plasma_energy_over_polarisations_eV": 5.84, "polarisation_of_plasmon_and_onset": "across c", "lowest_plasmon_eV": 18.71, "interband_onset_eV": null, "reflectance_percent": {"450 nm": 45, "550 nm": 42, "633 nm": 50, "650 nm": 53}, "permittivity_at_633_nm": {"ε1": -3.2, "ε2": 8.9}, "interband_ε2": {"0.5 eV": 42, "0.75 eV": 29, "1 eV": 28, "1.25 eV": 18, "1.5 eV": 10, "2 eV": 8.4, "3 eV": 11, "5 eV": 8.0}, "plasmonic_quality_−ε1/ε2_at_633_nm": 0.36, "colour_CIELAB": {"L*": 72, "a*": 5, "b*": -1, "C*": 5}, "sunlight_absorbed_by_an_opaque_piece_percent": 37, "daylight_through_a_10_nm_film_percent": 40, "width_of_hyperbolic_range_eV": 0.0, "absorption_of_a_small_sphere_in_water_um2_per_um3": {"400 to 700 nm": 21, "700 to 1350 nm": 6.4}, "mean_interband_ε2_from_800_to_2500_nm": 25}, "structure": {"cell": {"a": 2.725, "c": 6.066}, "sites": [["Ni", "2g", 0, 0, 0.2823], ["Zn", "1c", 0.5, 0.5, 0], ["Si", "1d", 0.5, 0.5, 0.5]], "relaxed_in": "r²SCAN", "starting_structure": "a calculated one from the Alexandria database"}, "ground_state": {"method": "r²SCAN", "program": "dft", "energy_above_hull_meV_per_atom": 34, "magnetic_order": "none"}, "notes_on_the_results": {"notes": ["The free electrons' plasma energy is 6.41 eV (6.7 across c and 5.8 along c). The plasmon is given for light polarised across c, where the crystal conducts best. That polarisation's ε₁ first rises through zero at 2.02 eV, but with an ε₂ of 9.3 that is too damped to count as a plasmon. The lowest zero that is sharp, or has little loss, is the plasmon at 18.71 eV.", "Up to 8 eV, the mean ε₂ of the transitions between bands has local peaks of 12 at 2.6 eV and 12 at 6.3 eV. For light polarised across c, the ε₂ of the transitions between bands is already over 1 at 0.3 eV, the lowest energy that is looked at, so no onset is given. A clear window, in which it stays under 1 just above the plasmon, is looked for only where the plasmon lies under 5 eV.", "At 633 nm, by axis, ε is −0.93 + 9.1i across c and −7.7 + 8.4i along c. Depending on the polarisation, it reflects 43% across c and 64% along c, a contrast of 21 points.", "Between 0.5 and 5 eV, a small sphere of it in water absorbs with its most prominent peak at 3.92 eV, where its cross-section for each volume is 45 μm² per μm³ and ε is 0.36 + 7.1i for the polarisation that absorbs most. The sphere's plasmon needs ε₁ near −3.5 and a small ε₂.", "From 2.02 eV to 2.41 eV, ε₁ is negative for one polarisation and positive for another, and that is the widest of several such stretches. But to count as hyperbolic it has to be larger in size than ε₂ in both, and no such range is 0.05 eV wide. Within that stretch it comes nearest at 2.21 eV, where ε is 2.3 + 11i across c and −2.1 + 8.6i along c."]}, "run_times": {"this_property": ["r²SCAN single point with independent-particle optics (4 atoms, 1,210 k-points, 605-point k-mesh for the optics, 53 bands, k·p interpolation between the k-points): 28 s on 4 vCPUs (AMD EPYC)."]}}